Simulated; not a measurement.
{"subject": "a clean grain boundary", "material": "Ru (hcp)", "boundary": "(20-23)[1-210] symmetric tilt boundary", "method": "Plane-wave PAW DFT in our DFT code, at 0 K, without vibrations or spin–orbit coupling. The cell is a periodic bicrystal of 56 atoms, with two equivalent boundaries about 13 Å apart. r²SCAN relaxed its atoms (to 0.01 eV/Å, from a shaken start in place of the program's test for saddles) and its third vector, with the other two held at r²SCAN's bulk lattice. The boundary's energy is the bicrystal's excess over the perfect crystal, on the same k-points in the plane. The work of separation is the energy to part one boundary into two faces in the same repeat, so it has no plastic work and no larger reconstruction. The faces are as the cut leaves them, and may keep part of the boundary. r²SCAN relaxed the faces on a coarser mesh, and their energy is on the bicrystal's. The values in PBEsol and RPBE are single points on r²SCAN's structures, scaled evenly to each method's own bulk volume. The bicrystal's mesh has 112 k-points, a Gaussian smearing of 0.15 eV is extrapolated to none, and the smooth cutoff's middle is 450 eV in r²SCAN, 450 eV in PBEsol and 450 eV in RPBE. The search for lower electronic states was on for these energies.", "search": "Potentials only proposed the structures. 918 trials, many with annealing, varied the grains' slide and the boundary's number of atoms, in repeats of up to 2 coincidence cells. Most ran on the learned potential NEP89, and the learned potential PET-MAD ranked the best. The first two searches, which were independent, ended on the same energy. r²SCAN relaxed 5 candidates, and this is the lowest that ended soundly, or the simplest within 0.003 J/m² plus 0.7% of it. The cut is the weakest that the potential found among 38 flat and wavy ones, with the two weakest compared in r²SCAN.", "lab_check": "This sort missed its lab check, of clean boundaries in metals. The median of three of our higher-energy boundaries stood for a polycrystal. The energies were measured hot, and ours are at 0 K. Works of separation are unchecked.", "our_tests": "These are of samples from all our crystals. Of 62 boundaries searched again, about three times as long and from other seeds, 4 fell by 3 to 5% in energy and no other by over 1%. In 30, grains 1.7 times as thick changed the energy by 1.3% on average (at most 6.5%), and the excess volume by 0.03 Å (10% of its mean). Relaxing 13 again, with no symmetry and the program's own tolerances and test for saddles, left 12 within 0.5%, while one grain of the other transformed. On six, VASP's r²SCAN was within 3% of our DFT code's in the work of separation, and in the energy within 4%, or 0.003 J/m² for a twin of 0.02.", "geometry": {"relation": "The upper grain is the lower one turned by 180° about the boundary's normal.", "disorientation_deg": 79, "lower_grain's_directions": {"x": "[1-210]", "y": "[30-3-4]"}, "r²SCAN_lattice_constants_A": [2.704, 2.704, 4.262], "in_series": ["symmetric tilt about [1-210], at 101° (the tilt angle, which is 0° on (0001))", "twins by 180° about the boundary's normal"]}, "boundary_energy_J_m2": {"r²SCAN": 1.743, "PBEsol": 1.888, "RPBE": 1.607}, "work_of_separation_J_m2": {"r²SCAN": 4.91, "PBEsol": 5.22, "RPBE": 4.08}, "agreement": "The methods agree on the sign of the boundary's energy, and span 16% of r²SCAN's value. The methods agree on the sign of the work of separation, and span 23% of r²SCAN's value.", "r²SCAN_form": {"about": "A bond joins atoms within 3.24 Å. An atom is disturbed if its nearest shells, of twelve or more atoms, lie, as a root mean square, over a tenth of the shortest bond from their places in either grain. A hole's radius is the distance from its middle to the nearest nucleus. Counts are for one boundary.", "excess_volume_A3_per_A2": 0.27, "repeat_in_coincidence_cells": 1, "repeat's_area_A2": 29.9, "the_boundary's_plane_is": "a mirror", "disturbed_atoms_per_nm2": 26.8, "net_bonds_missing_per_nm2": 20.1, "bonds_cut_in_separation_per_nm2": 36.8, "shortest_distances_A": {"bicrystal": {"Ru–Ru": 2.28}, "bulk": {"Ru–Ru": 2.64}}, "roomiest_hole's_radius_A": {"bicrystal": 2.22, "bulk": 1.89}}, "r²SCAN_sites": {"about": "The 6 most disturbed of the boundary's unlike sites, and then the bulk's.", "columns": ["element", "height_over_the_boundary_A", "in_each_repeat", "bonds", "shortest_bond_A", "mean_bond_A", "voronoi_volume_A3", "bader_charge_e"], "rows": [["Ru", 1.14, 2, 9, 2.28, 2.63, 15.0, 0.0], ["Ru", 1.18, 2, 10, 2.35, 2.62, 14.0, 0.01], ["Ru", 0.0, 1, 11, 2.6, 2.67, 14.2, -0.02], ["Ru", 0.0, 1, 13, 2.6, 2.76, 14.5, -0.01], ["Ru", 1.81, 2, 11, 2.63, 2.68, 14.6, -0.01], ["Ru", 2.77, 2, 12, 2.55, 2.67, 13.4, 0.0], ["Ru", "bulk", null, 12, 2.64, 2.67, 13.5, 0.0]]}, "r²SCAN_other_forms": [{"repeat_in_coincidence_cells": 1, "boundary_energy_J_m2": 1.783, "excess_volume_A3_per_A2": 0.25}, {"repeat_in_coincidence_cells": 1, "boundary_energy_J_m2": 1.843, "excess_volume_A3_per_A2": 0.28}], "r²SCAN_structure": {"about": "The relaxed bicrystal, in Cartesian Å. One boundary lies at z = 12.92, and the other at about 0.", "cell": [[2.704, 0.0, 0.0], [-1.352, 11.047, 0.0], [0.0, 0.0, 25.844]], "atoms": ["Ru 0.68 7.15 0.00", "Ru 0.68 4.55 0.00", "Ru 0.68 10.80 1.14", "Ru 2.03 2.42 1.18", "Ru -0.68 8.64 1.81", "Ru -0.68 5.99 1.94", "Ru 0.68 3.88 2.77", "Ru 0.68 1.18 2.97", "Ru 0.68 10.09 3.71", "Ru 0.68 7.49 3.78", "Ru 2.03 5.39 4.56", "Ru 2.03 2.73 4.74", "Ru 0.68 0.58 5.50", "Ru -0.68 8.97 5.63", "Ru 0.68 6.84 6.38", "Ru 0.68 4.21 6.54", "Ru 2.03 2.07 7.30", "Ru 0.68 10.47 7.43", "Ru -0.68 8.32 8.18", "Ru -0.68 5.66 8.36", "Ru 0.68 3.56 9.14", "Ru 0.68 0.96 9.22", "Ru 0.68 9.87 9.95", "Ru 0.68 7.16 10.15", "Ru 2.03 5.06 10.98", "Ru 2.03 2.40 11.11", "Ru -0.68 8.62 11.75", "Ru 0.68 0.25 11.78", "Ru 0.68 3.89 12.92", "Ru 0.68 6.50 12.92", "Ru 0.68 0.25 14.06", "Ru -0.68 8.62 14.10", "Ru 2.03 2.40 14.73", "Ru 2.03 5.06 14.86", "Ru 0.68 7.16 15.69", "Ru 0.68 9.87 15.89", "Ru 0.68 0.96 16.63", "Ru 0.68 3.56 16.70", "Ru -0.68 5.66 17.49", "Ru -0.68 8.32 17.67", "Ru 0.68 10.47 18.42", "Ru 2.03 2.07 18.55", "Ru 0.68 4.21 19.30", "Ru 0.68 6.84 19.46", "Ru -0.68 8.97 20.22", "Ru 0.68 0.58 20.35", "Ru 2.03 2.73 21.10", "Ru 2.03 5.39 21.28", "Ru 0.68 7.49 22.07", "Ru 0.68 10.09 22.14", "Ru 0.68 1.18 22.87", "Ru 0.68 3.88 23.07", "Ru -0.68 5.99 23.91", "Ru -0.68 8.64 24.03", "Ru 2.03 2.42 24.67", "Ru 0.68 10.80 24.71"]}, "notes_on_the_results": {"doubts": ["In r²SCAN the cleaved cell is spin-polarised."]}, "run_times": ["search for the boundary's low forms, on the learned potential NEP89 (in LAMMPS) and the learned potential PET-MAD, 2 runs: 268 to 403 s each on 16 vCPUs (AMD EPYC).", "r²SCAN relaxation of the bulk, in our DFT code (2 atoms): 21 s on 16 vCPUs (AMD EPYC).", "r²SCAN relaxation of one form of the boundary, with single points of it and of the perfect crystal, in our DFT code, 5 runs (56 to 60 atoms): 117 to 188 s each on 16 vCPUs (AMD EPYC).", "r²SCAN single points of the bicrystal and the perfect crystal, in our DFT code, 3 runs (56 to 60 atoms): 464 to 927 s each on 16 vCPUs (AMD EPYC).", "search for the weakest cut, on the learned potential PET-MAD (56 atoms): 71 s on 16 vCPUs (AMD EPYC).", "r²SCAN relaxation and single point of the cleaved cell, in our DFT code, 2 runs (56 atoms): 1,198 to 2,134 s each on 16 vCPUs (AMD EPYC).", "PBEsol relaxation of the bulk, in our DFT code (2 atoms): 17 s on 16 vCPUs (AMD EPYC).", "PBEsol single points of the bicrystal and the perfect crystal, in our DFT code (56 atoms): 188 s on 16 vCPUs (AMD EPYC).", "PBEsol single point of the cleaved cell, in our DFT code (56 atoms): 249 s on 16 vCPUs (AMD EPYC).", "RPBE relaxation of the bulk, in our DFT code (2 atoms): 17 s on 16 vCPUs (AMD EPYC).", "RPBE single points of the bicrystal and the perfect crystal, in our DFT code (56 atoms): 275 s on 16 vCPUs (AMD EPYC).", "RPBE single point of the cleaved cell, in our DFT code (56 atoms): 287 s on 16 vCPUs (AMD EPYC)."]}